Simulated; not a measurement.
{"formula": "Ca4Ag3Sn", "space_group": "R-3m", "property": "relaxed structure and formation energy", "method": {"name": "r²SCAN", "program": "dft", "known_error": "On alloys and other crystals with few anions or none in our tests, it missed measured formation enthalpies by 0.05 eV per atom and volumes by 1.5% on average. Its competing phases and elements may have used any of our builds. Put on one zero, their energies agreed within 0.13 meV per atom in nine of ten, but about one magnetic run in fifty ended in another state."}, "notes": ["A learned potential took the relaxation's first steps, and DFT finished it. No distortion of lower symmetry was looked for, except any that an order of spins or orbitals brings, so the crystal may be unstable against one.", "The values with spin–orbit coupling rest on a further run, with no atom moved. All the others leave it out.", "The hull is built from a list of measured and predicted phases of these elements, in the same method. Most of those were relaxed by a learned potential and then loosely by DFT, which in a few left the potential's cell as it was.", "In our tests the cohesive energies of 22 transition metals missed by 0.4 eV per atom on average, and a compound carries its elements' errors in proportion.", "The states at the Fermi level are averaged over about 0.1 eV.", "A label such as Ca1 counts that element's sites, in the structure's order.", "The formation energy is relative to fcc Ca, fcc Ag and grey Sn.", "Our list of phases has no other structure of this formula, so none was compared.", "r²SCAN puts grey tin, the reference for Sn, about 0.1 eV per atom too far below white tin, the metal (against the real difference in Mehl et al., arXiv:2010.07168). So a metal's formation energy can be about 0.1 eV too high for each Sn atom, as our fit to measured intermetallics also finds, with a wide scatter. That changes its energy above the hull only where elemental Sn is a competing phase."], "structure": {"cell": {"a": 5.236, "c": 26.068}, "sites": [["Ca", "6c", 0, 0, 0.1232], ["Ca", "6c", 0, 0, 0.374], ["Ag", "3a", 0, 0, 0], ["Ag", "6c", 0, 0, 0.2521], ["Sn", "3b", 0, 0, 0.5]], "relaxed_in": "r²SCAN", "before_relaxation": {"source": "a calculated one from the Alexandria database", "space_group": "R-3m", "cell": {"a": 5.277, "c": 26.12}, "sites": [["Ca", "6c", 0, 0, 0.1233], ["Ca", "6c", 0, 0, 0.3741], ["Ag", "3a", 0, 0, 0], ["Ag", "6c", 0, 0, 0.2511], ["Sn", "3b", 0, 0, 0.5]]}}, "values": {"formation_energy_eV_per_atom": -0.434, "energy_above_hull_meV_per_atom": 35, "cohesive_energy_eV_per_atom": 2.96, "band_gap_eV": 0.0, "states_at_fermi_level_per_eV_per_atom": 0.44, "unenhanced_sommerfeld_coefficient_mJ_per_K2_per_mol_of_atoms": 1.03, "density_g_per_cm3": 4.85, "volume_Å3_per_atom": 25.79, "magnetic_order": "none", "formation_energy_with_spin_orbit_eV_per_atom": -0.434, "band_gap_with_spin_orbit_eV": 0.0, "states_at_fermi_level_with_spin_orbit_per_eV_per_atom": 0.44, "dimensions_of_bonding": 3, "is_polar": false, "nearest_neighbours_Å": {"Ca–Ag": 3.18, "Ca–Sn": 3.23}, "neighbours": {"Ca1": "5 Ag (4 at 3.21 and 1 at 3.36 Å), 3 Sn at 3.23 Å and 6 Ca (3 at 3.71 and 3 at 3.78 Å)", "Ca2": "7 Ag (1 at 3.18 and 6 at 3.20 Å), 1 Sn at 3.28 Å and 6 Ca (3 at 3.69 and 3 at 3.71 Å)", "Ag1": "8 Ca (6 at 3.20 and 2 at 3.21 Å) and 6 Ag at 3.69 Å", "Ag2": "8 Ca at 3.18 to 3.36 Å and 3 Ag at 3.69 Å", "Sn": "8 Ca (6 at 3.23 and 2 at 3.28 Å)"}, "shortest_distances_of_other_pairs_Å": {"Ag–Sn": 3.75}, "lowest_mixture_of_other_formulas": [{"formula": "CaAg2", "space_group": "Imma", "share_of_atoms": 0.375, "formation_energy_eV_per_atom": -0.28, "structure_is_from": "the Materials Project"}, {"formula": "Ca2Sn", "space_group": "Pnma", "share_of_atoms": 0.375, "formation_energy_eV_per_atom": -0.766, "structure_is_from": "the Materials Project"}, {"formula": "CaAg", "space_group": "Cmcm", "share_of_atoms": 0.25, "formation_energy_eV_per_atom": -0.306, "structure_is_from": "the Materials Project"}], "energy_above_that_mixture_meV_per_atom": 35}, "notes_on_the_results": {"notes": ["The relaxed crystal is itself among the listed phases, one from Alexandria.", "No lower state came from starting with parallel or opposed spins."]}, "run_times": {"relaxation_and_ground_state": ["The learned potential PET-MAD, first guess at the structure, which DFT may not use (8 atoms): 10 s on 4 vCPUs (AMD EPYC).", "r²SCAN single point, 9 runs (8 atoms): from 9 s (200 k-points, light settings) to 22 s (196 k-points, spin-polarised, light settings) on 4 vCPUs (AMD EPYC), summing to 2.1 min.", "r²SCAN single point, 3 runs (16 atoms, spin-polarised, light settings): from 6 s (98 k-points) to 10 s (100 k-points) on 16 vCPUs (AMD EPYC), summing to 23 s.", "r²SCAN relaxation (8 atoms, 196 k-points, 5 steps): 18 s on 4 vCPUs (AMD EPYC).", "r²SCAN single point with band energies (8 atoms, 256 k-points, bands at 150 k-points): 11 s on 16 vCPUs (AMD EPYC).", "r²SCAN single point with density of states (8 atoms, 108 k-points, 864-point k-mesh for the density of states): 17 s on 4 vCPUs (AMD EPYC).", "r²SCAN+SOC single point with density of states (8 atoms, 108 k-points, 864-point k-mesh for the density of states): 20 s on 16 vCPUs (AMD EPYC).", "Together these used 26 vCPU-minutes."]}}